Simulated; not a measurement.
{"formula": "Sc5NiIr4", "space_group": "P4/mmm", "property": "Mössbauer parameters", "of": {"nucleus": "193Ir"}, "method": {"name": "r²SCAN", "program": "dft", "known_error": "These runs use the DFT code's usual PAW data, as the ground state did."}, "notes": ["The hyperfine field rests on the calculated magnetic order, leaves out its orbital and dipolar parts, which can be as large, and isn't given as a value. It has hardly been tested at this nucleus, and may be several times off.", "Spin–orbit coupling is left out, which can move the gradients at and beside Ir. In our tests it moved some heavy elements' by next to nothing, and Bi's in Bi₂Se₃ by over half.", "The gradients are those of the magnetic state, whose order, uneven filling of the orbitals or slight distortion can give a site a gradient or an asymmetry that the structure's symmetry forbids."], "caution": "Some of these results are doubtful; see the notes after them.", "structure": {"cell": {"a": 3.17, "c": 16.325}, "sites": [["Sc", "1a", 0, 0, 0], ["Sc", "2g", 0, 0, 0.2014], ["Sc", "2g", 0, 0, 0.4027], ["Ni", "1d", 0.5, 0.5, 0.5], ["Ir", "2h", 0.5, 0.5, 0.1008], ["Ir", "2h", 0.5, 0.5, 0.3032]], "relaxed_in": "r²SCAN", "starting_structure": "a calculated one from the Alexandria database"}, "values": {"sites": {"Ir1": {"isomer_shift_mm_per_s": 1.2, "quadrupole_splitting_mm_per_s": 1.29, "Vzz_1e21_V_per_m2": 8.39, "asymmetry": 0, "Vzz_axis": "along c", "contact_hyperfine_field_T": null}, "Ir2": {"isomer_shift_mm_per_s": 1.28, "quadrupole_splitting_mm_per_s": 1.07, "Vzz_1e21_V_per_m2": 6.92, "asymmetry": 0, "Vzz_axis": "along c", "contact_hyperfine_field_T": null}}, "mean_isomer_shift_mm_per_s": 1.24}, "ground_state": {"method": "r²SCAN", "program": "dft", "energy_above_hull_meV_per_atom": 13, "magnetic_order": "antiferromagnetic"}, "notes_on_the_results": {"notes": ["The parameters are for atoms at rest. Velocities are for the γ ray of 73 keV. The splitting has the sign of eQVzz, for the ground level's tabulated quadrupole moment Q of +751 mb (Stone, IAEA, INDC(NDS)-0833, 2021). A site's number counts its element's sites in the structure's order.", "At Ir1, a coarser mesh of k-points changes the quadrupole splitting by 0.16 mm/s.", "At Ir1 the calculation gives a contact hyperfine field of size 6.2 T.", "At Ir2, a coarser mesh of k-points changes the quadrupole splitting by 0.11 mm/s.", "At Ir2 the calculation gives a contact hyperfine field of size 24.6 T.", "By Löwdin's projections in the DFT code, Ir1's d orbitals hold 8.12 electrons, and dxy + dx²−y² − (dxz + dyz)/2 − dz² is −0.05, with z along the axis of Vzz; Ir2's d orbitals hold 8.13 electrons, and dxy + dx²−y² − (dxz + dyz)/2 − dz² is −0.05, with z along the axis of Vzz. These counts move charge from anions to cations, so they compare only between sites with like neighbours, and to about 0.03 electron. A positive imbalance makes Vzz more positive, but uneven p orbitals, which aren't counted, often outweigh it.", "The isomer shift is against Ir metal, from the density at the nucleus by a straight line that is fitted to the measured shifts of 7 sites. So few sites make the known error itself unsure, and five of them are complex ions, which we calculated in salts of our own choice.", "The remaining notes are on the crystal's structure and ground state.", "DFT often gives a metal weak moments that the real one lacks, so this one's may not be real."]}, "run_times": {"this_property": ["r²SCAN single point with electric field gradients (20 atoms, 578 k-points, spin-polarised): 3.1 min on 16 vCPUs (Intel Xeon).", "r²SCAN single point with electric field gradients on a coarser k-mesh as a check (20 atoms, 256 k-points, spin-polarised): 9.1 min on 4 vCPUs (Intel Xeon).", "r²SCAN single point (20 atoms, 256 k-points, spin-polarised): 81 s on 16 vCPUs (AMD EPYC).", "Together these used 1.8 vCPU-hours."]}}